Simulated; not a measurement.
{"formula": "MnSiO3", "space_group": "Pbcn", "property": "infrared spectrum", "method": {"name": "r²SCAN+U (U = 1.7 eV on Mn), from the harmonic vibrations at Γ and the Born charges, with those charges from Berry phases, and with the electronic permittivity in HSE06", "program": "dft", "known_error": "In our tests of r²SCAN on 200 measured infrared and Raman lines of 41 crystals, half of the frequencies were within 1.6% and nine in ten within 7%, soft ones worst, but no intensity was compared with a measurement; none of those tests was on a magnet."}, "notes": ["In our tests HSE06's electronic permittivity was 5% below the measured one in MnO, and 7 to 25% below PBEsol+U's in four oxides.", "By symmetry, the optical modes are 14Ag + 16B1g + 14B2g + 16B3g, seen in Raman spectra alone; 15B1u + 13B2u + 15B3u, seen in infrared spectra alone; and 14Au, seen in neither.", "Only a few kinds of bond are examined in naming a mode's motion, so it may also stretch others.", "The lines are at their harmonic, transverse frequencies. Stability away from Γ wasn't calculated. Intensities are areas, averaged over directions and for a mole of the formula as it's written. A relative one has the largest as 100, and is null where symmetry forbids the line. Brackets give the direction of the field that is absorbed. Only the main shares of the kinetic energy are given.", "The remaining notes are on the crystal's structure and ground state.", "In our tests on oxides of divalent Mn or Ni, the gap in r²SCAN with a U was mostly too narrow, by up to 1.8 eV.", "r²SCAN+U can choose the wrong magnetic order, or give one to a crystal that really has none."], "caution": "Some of these results are doubtful; see the notes after them.", "values": {"infrared_active_lines": 43, "strongest_line_cm-1": 923, "its_intensity_km_per_mol": 543, "total_intensity_km_per_mol": 3605, "highest_polar_longitudinal_frequency_cm-1": 1110, "lines": [{"frequency_cm-1": 34, "symmetry": "B3u (∥ a)", "relative_intensity": 0, "raman_active": false, "kinetic_energy": "O 77%"}, {"frequency_cm-1": 54, "symmetry": "B3g", "relative_intensity": null, "raman_active": true, "kinetic_energy": "O 51%, Mn 28%, Si 21%"}, {"frequency_cm-1": 66, "symmetry": "B1u (∥ c)", "relative_intensity": 0, "raman_active": false, "kinetic_energy": "O 79%, Mn 17%"}, {"frequency_cm-1": 77, "symmetry": "B2g", "relative_intensity": null, "raman_active": true, "kinetic_energy": "O 83%"}, {"frequency_cm-1": 83, "symmetry": "Ag", "relative_intensity": null, "raman_active": true, "kinetic_energy": "O 78%, Si 18%"}, {"frequency_cm-1": 103, "symmetry": "B1g", "relative_intensity": null, "raman_active": true, "kinetic_energy": "O 39%, Mn 32%, Si 28%"}, {"frequency_cm-1": 109, "symmetry": "B3u (∥ a)", "relative_intensity": 0, "raman_active": false, "kinetic_energy": "Mn 61%, O 23%, Si 17%"}, {"frequency_cm-1": 111, "symmetry": "Au", "relative_intensity": null, "raman_active": false, "kinetic_energy": "O 57%, Si 28%"}, {"frequency_cm-1": 111, "symmetry": "Ag", "relative_intensity": null, "raman_active": true, "kinetic_energy": "Mn 72%, O 17%"}, {"frequency_cm-1": 111, "symmetry": "B1g", "relative_intensity": null, "raman_active": true, "kinetic_energy": "Mn 65%, O 34%"}, {"frequency_cm-1": 117, "symmetry": "Au", "relative_intensity": null, "raman_active": false, "kinetic_energy": "Mn 86%"}, {"frequency_cm-1": 119, "symmetry": "B1u (∥ c)", "relative_intensity": 0, "raman_active": false, "kinetic_energy": "Mn 59%, O 36%"}, {"frequency_cm-1": 124, "symmetry": "B2g", "relative_intensity": null, "raman_active": true, "kinetic_energy": "Mn 72%, O 22%"}, {"frequency_cm-1": 127, "symmetry": "B3g", "relative_intensity": null, "raman_active": true, "kinetic_energy": "Mn 73%, O 24%"}, {"frequency_cm-1": 129, "symmetry": "B3u (∥ a)", "relative_intensity": 0, "raman_active": false, "kinetic_energy": "Mn 74%, O 20%"}, {"frequency_cm-1": 131, "symmetry": "B1g", "relative_intensity": null, "raman_active": true, "kinetic_energy": "Mn 59%, O 35%"}, {"frequency_cm-1": 132, "symmetry": "B2u (∥ b)", "relative_intensity": 15, "raman_active": false, "kinetic_energy": "O 52%, Mn 37%"}, {"frequency_cm-1": 141, "symmetry": "B3g", "relative_intensity": null, "raman_active": true, "kinetic_energy": "Mn 75%, O 16%"}, {"frequency_cm-1": 142, "symmetry": "B1u (∥ c)", "relative_intensity": 0, "raman_active": false, "kinetic_energy": "O 44%, Mn 32%, Si 24%"}, {"frequency_cm-1": 154, "symmetry": "Ag", "relative_intensity": null, "raman_active": true, "kinetic_energy": "Mn 53%, O 30%, Si 17%"}, {"frequency_cm-1": 164, "symmetry": "B1u (∥ c)", "relative_intensity": 0, "raman_active": false, "kinetic_energy": "Mn 68%, O 31%"}, {"frequency_cm-1": 165, "symmetry": "B3g", "relative_intensity": null, "raman_active": true, "kinetic_energy": "Mn 67%, O 21%"}, {"frequency_cm-1": 167, "symmetry": "B1g", "relative_intensity": null, "raman_active": true, "kinetic_energy": "Mn 77%, O 18%"}, {"frequency_cm-1": 179, "symmetry": "B2u (∥ b)", "relative_intensity": 0, "raman_active": false, "kinetic_energy": "Mn 82%"}, {"frequency_cm-1": 184, "symmetry": "B3u (∥ a)", "relative_intensity": 0, "raman_active": false, "kinetic_energy": "Mn 56%, O 38%"}, {"frequency_cm-1": 194, "symmetry": "B2g", "relative_intensity": null, "raman_active": true, "kinetic_energy": "Mn 72%, O 24%"}, {"frequency_cm-1": 202, "symmetry": "Au", "relative_intensity": null, "raman_active": false, "kinetic_energy": "Mn 85%"}, {"frequency_cm-1": 207, "symmetry": "B1g", "relative_intensity": null, "raman_active": true, "kinetic_energy": "Mn 64%, O 25%"}, {"frequency_cm-1": 208, "symmetry": "Ag", "relative_intensity": null, "raman_active": true, "kinetic_energy": "O 55%, Mn 27%, Si 18%"}, {"frequency_cm-1": 218, "symmetry": "B3g", "relative_intensity": null, "raman_active": true, "kinetic_energy": "O 52%, Mn 47%"}, {"frequency_cm-1": 227, "symmetry": "B2g", "relative_intensity": null, "raman_active": true, "kinetic_energy": "O 52%, Si 29%, Mn 19%"}, {"frequency_cm-1": 230, "symmetry": "B1u (∥ c)", "relative_intensity": 7, "raman_active": false, "kinetic_energy": "Mn 57%, O 31%"}, {"frequency_cm-1": 233, "symmetry": "B3u (∥ a)", "relative_intensity": 15, "raman_active": false, "kinetic_energy": "O 62%, Mn 30%"}, {"frequency_cm-1": 238, "symmetry": "Ag", "relative_intensity": null, "raman_active": true, "kinetic_energy": "O 50%, Mn 30%, Si 20%"}, {"frequency_cm-1": 242, "symmetry": "B3u (∥ a)", "relative_intensity": 18, "raman_active": false, "kinetic_energy": "O 48%, Mn 44%"}, {"frequency_cm-1": 249, "symmetry": "B2u (∥ b)", "relative_intensity": 19, "raman_active": false, "kinetic_energy": "O 63%, Mn 30%"}, {"frequency_cm-1": 252, "symmetry": "B1u (∥ c)", "relative_intensity": 3, "raman_active": false, "kinetic_energy": "Mn 47%, O 42%"}, {"frequency_cm-1": 253, "symmetry": "B2g", "relative_intensity": null, "raman_active": true, "kinetic_energy": "O 54%, Si 39%"}, {"frequency_cm-1": 254, "symmetry": "Au", "relative_intensity": null, "raman_active": false, "kinetic_energy": "O 74%, Si 22%"}, {"frequency_cm-1": 257, "symmetry": "B2g", "relative_intensity": null, "raman_active": true, "kinetic_energy": "O 80%, Mn 15%"}, {"frequency_cm-1": 261, "symmetry": "B1g", "relative_intensity": null, "raman_active": true, "kinetic_energy": "O 58%, Mn 41%"}, {"frequency_cm-1": 272, "symmetry": "B3g", "relative_intensity": null, "raman_active": true, "kinetic_energy": "Mn 50%, O 47%"}, {"frequency_cm-1": 276, "symmetry": "Ag", "relative_intensity": null, "raman_active": true, "kinetic_energy": "O 94%"}, {"frequency_cm-1": 279, "symmetry": "B1g", "relative_intensity": null, "raman_active": true, "kinetic_energy": "O 68%, Mn 25%"}, {"frequency_cm-1": 291, "symmetry": "B3g", "relative_intensity": null, "raman_active": true, "kinetic_energy": "O 63%, Mn 28%"}, {"frequency_cm-1": 293, "symmetry": "B2u (∥ b)", "relative_intensity": 0, "raman_active": false, "kinetic_energy": "O 93%"}, {"frequency_cm-1": 298, "symmetry": "B1u (∥ c)", "relative_intensity": 6, "raman_active": false, "kinetic_energy": "O 55%, Mn 39%"}, {"frequency_cm-1": 302, "symmetry": "B3u (∥ a)", "relative_intensity": 5, "raman_active": false, "kinetic_energy": "Mn 43%, O 42%, Si 15%"}, {"frequency_cm-1": 306, "symmetry": "Au", "relative_intensity": null, "raman_active": false, "kinetic_energy": "O 86%"}, {"frequency_cm-1": 320, "symmetry": "B3u (∥ a)", "relative_intensity": 0, "raman_active": false, "kinetic_energy": "O 77%, Si 16%"}, {"frequency_cm-1": 329, "symmetry": "B3g", "relative_intensity": null, "raman_active": true, "kinetic_energy": "O 97%"}, {"frequency_cm-1": 330, "symmetry": "B1u (∥ c)", "relative_intensity": 0, "raman_active": false, "kinetic_energy": "O 65%, Si 20%, Mn 15%"}, {"frequency_cm-1": 334, "symmetry": "B1g", "relative_intensity": null, "raman_active": true, "kinetic_energy": "O 94%"}, {"frequency_cm-1": 335, "symmetry": "Ag", "relative_intensity": null, "raman_active": true, "kinetic_energy": "O 77%, Si 19%"}, {"frequency_cm-1": 335, "symmetry": "Au", "relative_intensity": null, "raman_active": false, "kinetic_energy": "O 93%"}, {"frequency_cm-1": 353, "symmetry": "B2g", "relative_intensity": null, "raman_active": true, "kinetic_energy": "O 99%"}, {"frequency_cm-1": 355, "symmetry": "B2u (∥ b)", "relative_intensity": 2, "raman_active": false, "kinetic_energy": "O 91%"}, {"frequency_cm-1": 370, "symmetry": "B2g", "relative_intensity": null, "raman_active": true, "kinetic_energy": "O 63%, Si 29%"}, {"frequency_cm-1": 372, "symmetry": "B3u (∥ a)", "relative_intensity": 6, "raman_active": false, "kinetic_energy": "O 80%, Mn 18%"}, {"frequency_cm-1": 387, "symmetry": "Au", "relative_intensity": null, "raman_active": false, "kinetic_energy": "O 88%"}, {"frequency_cm-1": 400, "symmetry": "B1u (∥ c)", "relative_intensity": 16, "raman_active": false, "kinetic_energy": "O 85%"}, {"frequency_cm-1": 405, "symmetry": "B3g", "relative_intensity": null, "raman_active": true, "kinetic_energy": "O 57%, Si 27%, Mn 17%"}, {"frequency_cm-1": 407, "symmetry": "B2u (∥ b)", "relative_intensity": 0, "raman_active": false, "kinetic_energy": "O 57%, Si 40%"}, {"frequency_cm-1": 408, "symmetry": "B1g", "relative_intensity": null, "raman_active": true, "kinetic_energy": "O 70%"}, {"frequency_cm-1": 409, "symmetry": "Ag", "relative_intensity": null, "raman_active": true, "kinetic_energy": "O 89%"}, {"frequency_cm-1": 438, "symmetry": "B1g", "relative_intensity": null, "raman_active": true, "kinetic_energy": "O 57%, Si 35%"}, {"frequency_cm-1": 443, "symmetry": "B3g", "relative_intensity": null, "raman_active": true, "kinetic_energy": "O 71%, Si 22%"}, {"frequency_cm-1": 447, "symmetry": "Au", "relative_intensity": null, "raman_active": false, "kinetic_energy": "O 67%, Si 31%"}, {"frequency_cm-1": 452, "symmetry": "B2u (∥ b)", "relative_intensity": 15, "raman_active": false, "kinetic_energy": "O 83%, Si 16%"}, {"frequency_cm-1": 458, "symmetry": "B3g", "relative_intensity": null, "raman_active": true, "kinetic_energy": "O 73%, Si 24%"}, {"frequency_cm-1": 459, "symmetry": "Ag", "relative_intensity": null, "raman_active": true, "kinetic_energy": "O 76%, Si 24%"}, {"frequency_cm-1": 467, "symmetry": "B1u (∥ c)", "relative_intensity": 82, "raman_active": false, "kinetic_energy": "O 73%, Si 21%"}, {"frequency_cm-1": 468, "symmetry": "B2u (∥ b)", "relative_intensity": 27, "raman_active": false, "kinetic_energy": "O 68%, Si 31%"}, {"frequency_cm-1": 475, "symmetry": "B1g", "relative_intensity": null, "raman_active": true, "kinetic_energy": "O 97%"}, {"frequency_cm-1": 485, "symmetry": "B3g", "relative_intensity": null, "raman_active": true, "kinetic_energy": "O 90%"}, {"frequency_cm-1": 493, "symmetry": "B3u (∥ a)", "relative_intensity": 0, "raman_active": false, "kinetic_energy": "O 76%, Si 22%"}, {"frequency_cm-1": 495, "symmetry": "Au", "relative_intensity": null, "raman_active": false, "kinetic_energy": "O 96%"}, {"frequency_cm-1": 501, "symmetry": "B2u (∥ b)", "relative_intensity": 0, "raman_active": false, "kinetic_energy": "O 99%"}, {"frequency_cm-1": 501, "symmetry": "B2g", "relative_intensity": null, "raman_active": true, "kinetic_energy": "O 63%, Si 36%"}, {"frequency_cm-1": 501, "symmetry": "B3u (∥ a)", "relative_intensity": 2, "raman_active": false, "kinetic_energy": "O 59%, Si 34%"}, {"frequency_cm-1": 509, "symmetry": "B1u (∥ c)", "relative_intensity": 0, "raman_active": false, "kinetic_energy": "O 60%, Si 35%"}, {"frequency_cm-1": 516, "symmetry": "B2g", "relative_intensity": null, "raman_active": true, "kinetic_energy": "O 85%"}, {"frequency_cm-1": 519, "symmetry": "Ag", "relative_intensity": null, "raman_active": true, "kinetic_energy": "O 62%, Si 35%"}, {"frequency_cm-1": 526, "symmetry": "B1g", "relative_intensity": null, "raman_active": true, "kinetic_energy": "O 70%, Si 22%"}, {"frequency_cm-1": 535, "symmetry": "Au", "relative_intensity": null, "raman_active": false, "kinetic_energy": "O 80%, Si 17%"}, {"frequency_cm-1": 603, "symmetry": "B3u (∥ a)", "relative_intensity": 18, "raman_active": false, "kinetic_energy": "O 59%, Si 39%"}, {"frequency_cm-1": 619, "symmetry": "B1u (∥ c)", "relative_intensity": 2, "raman_active": false, "kinetic_energy": "O 55%, Si 41%"}, {"frequency_cm-1": 640, "symmetry": "B2g", "relative_intensity": null, "raman_active": true, "kinetic_energy": "O 74%, Si 26%"}, {"frequency_cm-1": 641, "symmetry": "Ag", "relative_intensity": null, "raman_active": true, "kinetic_energy": "O 68%, Si 31%"}, {"frequency_cm-1": 713, "symmetry": "B1g", "relative_intensity": null, "raman_active": true, "kinetic_energy": "Si 88%", "motion": "stretches Si–O"}, {"frequency_cm-1": 722, "symmetry": "B3g", "relative_intensity": null, "raman_active": true, "kinetic_energy": "Si 86%", "motion": "stretches Si–O"}, {"frequency_cm-1": 731, "symmetry": "Au", "relative_intensity": null, "raman_active": false, "kinetic_energy": "Si 85%", "motion": "stretches Si–O"}, {"frequency_cm-1": 741, "symmetry": "B2u (∥ b)", "relative_intensity": 0, "raman_active": false, "kinetic_energy": "Si 83%, O 17%", "motion": "stretches Si–O"}, {"frequency_cm-1": 869, "symmetry": "B1g", "relative_intensity": null, "raman_active": true, "kinetic_energy": "O 78%, Si 22%", "motion": "stretches Si–O"}, {"frequency_cm-1": 870, "symmetry": "B2u (∥ b)", "relative_intensity": 42, "raman_active": false, "kinetic_energy": "O 79%, Si 21%", "motion": "stretches Si–O"}, {"frequency_cm-1": 884, "symmetry": "B3g", "relative_intensity": null, "raman_active": true, "kinetic_energy": "O 79%, Si 21%", "motion": "stretches Si–O"}, {"frequency_cm-1": 898, "symmetry": "Au", "relative_intensity": null, "raman_active": false, "kinetic_energy": "O 79%, Si 21%", "motion": "stretches Si–O"}, {"frequency_cm-1": 923, "symmetry": "B1u (∥ c)", "relative_intensity": 5, "raman_active": false, "kinetic_energy": "O 71%, Si 28%", "motion": "stretches Si–O"}, {"frequency_cm-1": 923, "symmetry": "B3u (∥ a)", "relative_intensity": 100, "raman_active": false, "kinetic_energy": "O 65%, Si 34%", "motion": "stretches Si–O"}, {"frequency_cm-1": 948, "symmetry": "Ag", "relative_intensity": null, "raman_active": true, "kinetic_energy": "O 75%, Si 25%", "motion": "stretches Si–O"}, {"frequency_cm-1": 950, "symmetry": "B1u (∥ c)", "relative_intensity": 84, "raman_active": false, "kinetic_energy": "O 73%, Si 27%", "motion": "stretches Si–O"}, {"frequency_cm-1": 951, "symmetry": "B3u (∥ a)", "relative_intensity": 18, "raman_active": false, "kinetic_energy": "O 75%, Si 25%", "motion": "stretches Si–O"}, {"frequency_cm-1": 951, "symmetry": "B2g", "relative_intensity": null, "raman_active": true, "kinetic_energy": "O 77%, Si 23%", "motion": "stretches Si–O"}, {"frequency_cm-1": 969, "symmetry": "B3g", "relative_intensity": null, "raman_active": true, "kinetic_energy": "O 57%, Si 43%", "motion": "stretches Si–O"}, {"frequency_cm-1": 974, "symmetry": "Ag", "relative_intensity": null, "raman_active": true, "kinetic_energy": "O 59%, Si 41%", "motion": "stretches Si–O"}, {"frequency_cm-1": 986, "symmetry": "Au", "relative_intensity": null, "raman_active": false, "kinetic_energy": "O 63%, Si 37%", "motion": "stretches Si–O"}, {"frequency_cm-1": 987, "symmetry": "B2g", "relative_intensity": null, "raman_active": true, "kinetic_energy": "O 68%, Si 32%", "motion": "stretches Si–O"}, {"frequency_cm-1": 990, "symmetry": "B1g", "relative_intensity": null, "raman_active": true, "kinetic_energy": "O 57%, Si 42%", "motion": "stretches Si–O"}, {"frequency_cm-1": 992, "symmetry": "B1u (∥ c)", "relative_intensity": 25, "raman_active": false, "kinetic_energy": "O 63%, Si 37%", "motion": "stretches Si–O"}, {"frequency_cm-1": 994, "symmetry": "Ag", "relative_intensity": null, "raman_active": true, "kinetic_energy": "O 70%, Si 30%", "motion": "stretches Si–O"}, {"frequency_cm-1": 1002, "symmetry": "B3u (∥ a)", "relative_intensity": 41, "raman_active": false, "kinetic_energy": "O 62%, Si 38%", "motion": "stretches Si–O"}, {"frequency_cm-1": 1022, "symmetry": "B2u (∥ b)", "relative_intensity": 45, "raman_active": false, "kinetic_energy": "O 59%, Si 41%", "motion": "stretches Si–O"}, {"frequency_cm-1": 1024, "symmetry": "B2u (∥ b)", "relative_intensity": 42, "raman_active": false, "kinetic_energy": "O 89%", "motion": "stretches Si–O"}, {"frequency_cm-1": 1026, "symmetry": "B3g", "relative_intensity": null, "raman_active": true, "kinetic_energy": "O 89%", "motion": "stretches Si–O"}, {"frequency_cm-1": 1033, "symmetry": "B1g", "relative_intensity": null, "raman_active": true, "kinetic_energy": "O 88%", "motion": "stretches Si–O"}, {"frequency_cm-1": 1054, "symmetry": "Au", "relative_intensity": null, "raman_active": false, "kinetic_energy": "O 79%, Si 21%", "motion": "stretches Si–O"}, {"frequency_cm-1": 1106, "symmetry": "B2g", "relative_intensity": null, "raman_active": true, "kinetic_energy": "O 56%, Si 44%", "motion": "stretches Si–O"}]}, "structure": {"cell": {"a": 9.442, "b": 9.155, "c": 5.395}, "sites": [["Mn", "4c", 0, 0.1007, 0.25], ["Mn", "4c", 0, 0.7361, 0.25], ["Si", "8d", 0.2057, 0.4127, 0.0856], ["O", "8d", 0.123, 0.0914, 0.587], ["O", "8d", 0.1271, 0.258, 0.0656], ["O", "8d", 0.1504, 0.4969, 0.8308]], "relaxed_in": "r²SCAN+U (U = 1.7 eV on Mn)", "starting_structure": "a calculated one from the Alexandria database"}, "ground_state": {"method": "r²SCAN+U", "program": "dft", "energy_above_hull_meV_per_atom": 6, "magnetic_order": "antiferromagnetic"}, "notes_on_the_results": {"notes": ["The second strongest line, at 950 cm⁻¹, is 84% as strong as the strongest, so a small error could make them change places.", "The Born charges, as means over directions and each element's atoms, are 2.35 for Mn, 3.33 for Si and −1.89 for O. A line's dipole needn't follow from the mean Born charges, since their principal values run from −2.98 to −1.22 for O.", "The remaining notes are on the crystal's structure and ground state.", "The crystal lies 6 meV per atom above another structure of this formula, a measured one (COD 1544673) in space group P-1."]}, "run_times": {"this_property": ["r²SCAN+U finite-difference Γ-point phonons with their ground state (40 atoms, 24 k-points, spin-polarised): 30 min on 16 vCPUs (AMD EPYC).", "r²SCAN+U single point with Berry-phase polarisation, 31 runs (40 atoms, 45 k-points, spin-polarised): 2.5 to 4.8 min each on 16 vCPUs (AMD EPYC), summing to 2.1 h.", "HSE06 single point (40 atoms, 8 k-points, spin-polarised): 80 s on 16 vCPUs (AMD EPYC).", "HSE06 DFPT permittivity and Born charges with their ground state (40 atoms, 8 k-points, spin-polarised): 16 min on 32 vCPUs (AMD EPYC).", "Together these used 51 vCPU-hours."]}}